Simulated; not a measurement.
{"step": "SiCl2(CH3)2* → SiCl2CH3* + CH3*", "face": "Ni(111)", "about": "Part of a network of reactions for the thermal atomic layer deposition of Ni on itself. The slab was cut from the crystal at rev-vdW-DF2's lattice (a = 3.497 Å), and is 6.1 Å thick, with its lowest 50% of atoms held. It's a magnet in rev-vdW-DF2, with up to 0.7 μB on an atom, and the learned potentials that proposed its structures take no spin. In rev-vdW-DF2's tests of this slab with Cl, CO and an adatom, a finer k-mesh than the energies' moved an energy of adsorption by up to 0.01 eV (0.8%), a wider cell (where the site was the same) by 0.007 eV (0.4%), and more held layers by 0.01 eV (0.6%), where the percentages are of those energies' mean size. r²SCAN+rVV10 makes the clean slab a stronger magnet than rev-vdW-DF2 does (0.81 μB an atom against 0.65), and can stand apart on it: counted from CH₄ and H₂, it puts a C atom 0.48 eV higher, against at most 0.13 on the pure metals without spin.", "method": "Plane-wave PAW DFT in our DFT code. rev-vdW-DF2 made the structures and vibrations, from starts that learned potentials proposed, and r²SCAN+rVV10, optB88-vdW and RPBE are single points on those structures. optB88-vdW is close kin to rev-vdW-DF2, so their agreement shows little, and RPBE has no dispersion, so it binds large fragments too weakly. A star marks what is adsorbed. Each fragment is alone in its cell on a clean face, where a film that grows is crowded and rough. Energies are electronic, with no zero-point energy unless they say so. The slab is Ni64, with its lowest 32 atoms held, in a cell of 0.85 nm² by 25 Å, with a dipole correction. Its k-mesh is 2×2 shifted for structures and 3×3 shifted for energies, which are extrapolated from a Gaussian smearing of 0.2 eV. Each energy had a search for lower electronic states. rev-vdW-DF2's also tested for a magnet, and the other methods have spin only where it found one. Wavenumbers are with the slab held still, so by the reduced mass the stretch of a bond to one of its atoms is too low, by up to about half where that atom is much the lighter. Reactants and products are each at their lowest found, and apart, from runs that aren't among those timed here. For a metal complex that any cycle doses, a whole silane, H2, O2, O3 and N2O, that is only among the forms in which it lands from the gas. Free molecules and solids were relaxed in rev-vdW-DF2 too, in cells and meshes of their own, and each method has one cutoff for them and the slab. Atoms count as bonded within 1.22 times the sum of their covalent radii plus 0.1 Å, and hollows of different stacking aren't told apart.", "search": "The learned potential PET-MAD began 36 scans and 80 guesses with the bonds half made, and refined the lowest. Another learned potential climbed from 32 copies of the lowest tops. DFT tried 4 of the lowest paths, and a lower one may exist. Moves between sites and conformers are taken to be faster than the step. One calculator jumped between all these structures, which is the likely cause of any warning on its trajectory's energy.", "known_errors": ["Against 15 barriers of small molecules on Ru, Rh, Ir and NiAl, derived from measurements (three are those of functionals that match molecular beams, one of them RPBE), the mean absolute error was 0.41 eV (46% of the mean size) in rev-vdW-DF2, 0.50 (55%) in r²SCAN+rVV10, 0.35 (39%) in optB88-vdW and 0.16 (18%) in RPBE. On average rev-vdW-DF2 put the 7 from the gas 0.56 eV (77%) too low, the 5 splittings on the surface 0.29 eV (31%) too low and the 3 recombinations 0.28 eV (22%) too high. In rev-vdW-DF2, 29 differences between them of over 0.2 eV (0.87 on average) were 58% off, and 86% had the right sign. So rev-vdW-DF2 missed our pass mark (0.2 eV and 25%, with differences under 50% off and 85% right in sign). RPBE met it. Trends between faces are barely tested. No measured case had a halogen, a precursor or a large ligand, or was on Mo or a silicide.", "A random 162 steps were searched again on PET-MAD alone, about three times as hard and from another seed. In rev-vdW-DF2 its top was over 0.1 eV lower (about 14% of a typical barrier) in 24, and that much higher in 11. Only 10 of the lower ones were converged saddles that lead to the products, and those were at most 0.5 eV lower.", "As a test of the program alone, VASP made r²SCAN+rVV10 single points on the same structures for 1099 steps of smaller fragments without spin. Its barriers differed from our DFT code's by a mean 0.004 eV (0.6% of their mean size), and by at most 0.03."], "outcome": "On the lowest proposed path DFT couldn't converge this step's saddle, so the barrier is only an estimate, which may be too high or too low. The top is no stationary point: DFT relaxed it with its reacting coordinates held where PET-MAD's path was highest, and with springs on any other bond within the adsorbate that was about to part. Its distances from the slab were held too, as a first relaxation slid away from that point or was otherwise unsound. ", "reaction_energy_eV": {"rev-vdW-DF2": -0.66, "r²SCAN+rVV10": -0.88, "optB88-vdW": -0.45, "RPBE": 0.09, "range": "0.97 eV, 187% of their mean size (0.43 eV without RPBE)", "signs": "differ, but only by RPBE's"}, "in_rev-vdW-DF2": {"apart": {"SiCl2(CH3)2*": "Cl to 1 Ni", "CH3*": "C to 3 Ni", "SiCl2CH3*": "Si to 3 Ni; Cl to 1 Ni (×2)"}, "at_the_top": {"bonds_to_the_slab_Å": {"Si5–Ni(s)": [2.16, 2.24, 2.44], "C6–Ni(s)": [2.02], "Cl10–Ni(s)": [2.23, 2.25], "Cl11–Ni(s)": [2.24]}, "own_bonds_Å": {"C1–Si5": 1.89, "Si5–C6": 2.13, "Si5–Cl10": 2.61, "Si5–Cl11": 2.4}, "bader_charge_e": -0.34, "bader_charges_e": {"C1": -0.68, "Si5": 1.74, "C6": -0.5, "Cl10": -0.5, "Cl11": -0.58}, "work_function_eV": {"clean": 5.33, "with_it": 4.36}, "d_band_centre_of_the_bonded_atoms_when_clean_eV": -1.46, "moment_of_the_cell_μB": {"clean": 41.45, "with_it": 40.19}, "largest_move_of_a_slab_atom_Å": 0.17, "wavenumbers_cm-1": "136i 90i 64i 50 117 147 159 190 215 218 244 253 274 321 350 453 659 688 726 783 822 1237 1263 1322 1381 1401 1413 2473 2891 2952 2968 3034 3059"}}, "notes": ["SiCl2(CH3)2* is taken as it lands from the gas, with no full bond from its Si to the slab. A form with one may be much lower, and may be the one in which it lands on another face.", "Past the top further bonds part, to give SiCH3* + CH3* + 2 Cl*, so the path doesn't end at the equation's products, and any backward rate follows only from detailed balance.", "In RPBE the reactant lies above the free molecule at this structure, so that method's rates here mean little."], "run_times": ["a search for a fragment's poses with the learned potential PET-MAD (75 atoms): 566 s on 16 vCPUs (AMD EPYC).", "a search for a step's saddles with the learned potential PET-MAD (75 atoms): 3,854 s on 16 vCPUs (AMD EPYC).", "rev-vdW-DF2 search for a saddle and its ends in our DFT code, with the learned potential PET-MAD choosing the steps, 3 runs (75 atoms): 1,732 to 6,648 s each on 16 vCPUs (AMD EPYC).", "rev-vdW-DF2 relaxation of a slab in our DFT code (64 atoms): 78 s on 16 vCPUs (AMD EPYC).", "rev-vdW-DF2 single point on a slab in our DFT code, with a search for lower electronic states, 3 runs (64 to 75 atoms): 123 to 237 s each on 16 vCPUs (AMD EPYC).", "r²SCAN+rVV10 single point on a slab in our DFT code, with a search for lower electronic states, 2 runs (64 to 75 atoms): 689 to 859 s each on 16 vCPUs (AMD EPYC, Intel Xeon).", "optB88-vdW single point on a slab in our DFT code, with a search for lower electronic states, 2 runs (64 to 75 atoms): 221 to 463 s each on 16 vCPUs (AMD EPYC, Intel Xeon).", "RPBE single point on a slab in our DFT code, with a search for lower electronic states, 2 runs (64 to 75 atoms): 187 to 212 s each on 16 vCPUs (AMD EPYC, Intel Xeon).", "searches for saddles and their ends with a learned potential, and not DFT (75 atoms): 29 s on one shared H100.", "rev-vdW-DF2 relaxation of a held top in our DFT code, with the learned potential PET-MAD choosing the steps (75 atoms): 476 s on 16 vCPUs (AMD EPYC).", "rev-vdW-DF2 force constants of an adsorbate by finite differences in our DFT code, 2 runs (75 atoms): 1,200 to 1,712 s each on 16 vCPUs (Intel Xeon)."]}